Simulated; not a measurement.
{"formula": "Au3SnP7", "space_group": "P2_1/m", "property": "point defect", "of": {"defect": "O on P's site", "site": ["P", "4f", 0.2812, 0.0917, 0.195]}, "method": {"name": "r²SCAN supercell at one k-point, searched from several starting structures in PBEsol, corrected for its size, and set against HSE06's band edges", "program": "VASP 6.6.1, with our DFT code for the band edges and the permittivity, and pydefect 0.10.1 for the correction"}, "notes": ["O₂ is taken as no richer than at 1000 K and 1 bar, and all else is at 0 K.", "Only the nearest neighbours are listed, so longer bonds may be left out."], "caution": "The crystal's structure or ground state is in some doubt; see the notes after the results.", "structure": {"cell": {"a": 6.331, "b": 11.06, "c": 6.449, "beta": 108.72}, "sites": [["Au", "2e", 0.0715, 0.25, 0.3157], ["Au", "4f", 0.3146, 0.6, 0.6881], ["Sn", "2e", 0.69, 0.25, 0.9585], ["P", "2e", 0.2635, 0.25, 0.7146], ["P", "4f", 0.1653, 0.0788, 0.8337], ["P", "4f", 0.2004, 0.5882, 0.2908], ["P", "4f", 0.2812, 0.0917, 0.195]], "relaxed_in": "r²SCAN", "starting_structure": "a calculated one from the Materials Project"}, "values": {"host_band_gap_eV": 0.47, "stable_charges": [1, -1], "transition_levels": [{"charges": "+1/-1", "above_valence_band_eV": 0.26, "below_conduction_band_eV": 0.21}], "formation_energy_with_fermi_level_at_valence_band_top_eV": {"+1": 2.13, "-1": 2.65}, "formation_energy_with_fermi_level_in_mid_gap_eV": 2.36, "growth_for_these_energies": {"favours_the_defect": "most", "chemical_potentials_from_elements_at_0_K_eV": {"O": -3.2, "P": -0.11}, "in_equilibrium_with": ["solid Au₂P₃ from the Materials Project", "solid Au₂Sn₃ from our own calculations", "solid Sn₃(PO₄)₂ from the Materials Project"]}}, "ground_state": {"method": "r²SCAN", "program": "our DFT code", "energy_above_hull_meV_per_atom": 0, "magnetic_order": "none"}, "notes_on_the_results": {"notes": ["Charges from +1 to −1 were calculated, in a supercell of 66 atoms whose images lie 10.4 Å apart. There, at one mean-value k-point, away from Γ, VASP relaxed 13 defect structures with PBEsol, and then, with r²SCAN, the best at each charge that the defect held. A relaxation stops, often at its first step in the second functional, once it is predicted to gain under 4 meV more in the first or 8 meV in the second, and that gain is counted. One that runs out of steps may have up to 50 meV left. The size correction (after Kumagai and Oba) uses a static permittivity of 16.7 to 19.2 by axis, from our DFT code's perturbation theory with r²SCAN. That functional gives this crystal a direct gap of only 0.41 eV, so the permittivity is a rough one, from a coarse k-mesh that avoids the points of high symmetry. Of three sites it is on the one that is lowest at a charge of +1, by 0.32 and 0.46 eV in PBEsol. Its other charges were started only there, and on another site its levels may differ. Of the four sites that P has, only three were calculated.", "Aligned by the mean electrostatic potential, HSE06's valence-band top lies 0.25 eV below r²SCAN's, and its conduction-band bottom 0.09 eV above r²SCAN's, whose gap is 0.13 eV with the supercell's settings. These values leave out spin–orbit coupling, which widens the ground state's gap by 0.02 eV. Unless it is said below, a deep level stays put while those edges move, so its depth changes by that edge's shift.", "The level (+1/−1) takes more than one electron at once (negative U), and there the charge 0 lies 0.20 eV higher by a hydrogen-like estimate.", "At a charge of +1, it has 2 P at 1.69 Å, where P had 2 P at 2.20 Å and 2 Au at 2.43 to 2.47 Å (of which 2 Au are now 3.09 to 3.23 Å away), and lies 0.7 Å off the site. At a charge of −1, it has 1 P at 1.53 Å, where P had 2 P at 2.20 Å and 2 Au at 2.43 to 2.47 Å (of which 2 Au are now 2.64 to 2.88 Å away and 1 P is now 2.79 Å away), and lies 0.9 Å off the site.", "The remaining notes are on the crystal's structure and ground state.", "In r²SCAN, a gap as narrow as this crystal's is often half the real one, or less."], "on_the_method": {"known_error": "Twenty donors' levels were 0.15 eV from measured ones on average, but the seven deeper than 0.1 eV were 0.4 off and the worst 1.4; formation energies were 0.5 eV off for Schottky and Frenkel pairs, nearly all in halides, and a like calculation of neutral oxygen vacancies was 0.8 eV off."}}, "run_times": {"this_property": ["Our DFT code, r²SCAN single point (22 atoms, 24 k-points): 18 s on 4 vCPUs (AMD EPYC).", "Our DFT code, HSE06 single point with band energies, 3 runs (22 atoms, 40 k-points): from 3.0 min (bands at 4 k-points) to 4.3 min (bands at 10 k-points) on 32 vCPUs (AMD EPYC), summing to 12 min.", "Our DFT code, r²SCAN single point with band energies (22 atoms, 48 k-points, bands at 4 k-points): 10 s on 16 vCPUs (AMD EPYC).", "Our DFT code, r²SCAN DFPT permittivity and Born charges with their ground state (22 atoms, 18 k-points): 3.5 min on 16 vCPUs (AMD EPYC).", "Our DFT code, r²SCAN DFPT Γ-point phonons with their ground state (22 atoms, 18 k-points): 26 min on 16 vCPUs (AMD EPYC).", "pydefect, finite-size charge corrections, 12 runs: 2 to 3 s each on 4 vCPUs (AMD EPYC), summing to 25 s.", "Its runs, timed or not, include those on the perfect crystal, and any on an element, but not those behind its hull of competing phases."]}}